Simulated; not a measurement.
{"series": "Crystals in P6/mmm with 2 B, 1 Lu and 3 X in the primitive cell (further candidates)", "what_changes": "the element X, and at times its site or the structure's type", "about": "These values are gathered from the members' own records, and the series may have further members that aren't given here. A pair of members is compared in the methods that have both. The methods disagree on it if two put it in opposite orders, each by more than any stated margin, and it's otherwise too close to tell if one is within that margin. Signs are counted likewise. A percentage is null where the mean size is within the margin. Agreement between methods doesn't show that they're right.", "quantities": [{"quantity": "the mean ρλ at 295 K, in 1e-16 Ω m²", "methods_and_checks": ["Plane-wave PAW DFT, on perfect crystals, each at its functional's own 0 K lattice."], "members": [{"member": "LuRu3B2 (space group P6/mmm)", "note": "In r²SCAN, PBEsol, RPBE and r²SCAN with spin–orbit coupling the program warned that its phonons hadn't converged with their meshes. Its lattice has imaginary harmonic phonons at 295 K in r²SCAN, PBEsol, RPBE and r²SCAN with spin–orbit coupling, of up to 4.4i meV. Whether the real crystal keeps this structure wasn't calculated. In HSE06 the program warned of a possible lower state, with a gap or unpaired spins, though true metals can get that warning too. A search of the primitive cell found one 4.3 meV an atom lower, with moments of up to 0.28 µB. All other HSE06 values here are of the higher state. In HSE06 the lower one's mean ρλ is 12.2e-16 Ω m², or 1.18 times the higher one's. Hybrids tend to overstate metals' magnetism, and no finer mesh was tried, so the real crystal may have no such state.", "r²SCAN": 11.2, "PBEsol": 11.2, "RPBE": 11.5, "r²SCAN with spin–orbit coupling": 11.5, "LAK": 11.2, "TASK": 11.0, "HSE06": 10.3}, {"member": "LuRh3B2 (space group P6/mmm)", "r²SCAN": 12.6, "PBEsol": 12.5, "RPBE": 12.9, "r²SCAN with spin–orbit coupling": 12.7, "LAK": 12.6, "TASK": 12.6, "HSE06": 12.5}, {"member": "LuIr3B2 (space group P6/mmm)", "note": "In r²SCAN, PBEsol and RPBE the program warned that its phonons hadn't converged with their meshes. Its lattice has imaginary harmonic phonons at 295 K in r²SCAN, PBEsol and r²SCAN with spin–orbit coupling, of up to 2.6i meV. Whether the real crystal keeps this structure wasn't calculated.", "r²SCAN": 15.6, "PBEsol": 14.9, "RPBE": 15.3, "r²SCAN with spin–orbit coupling": 16.6, "LAK": 16.5, "TASK": 15.1, "HSE06": 18.9}], "agreement": {"margin": 0.05, "all methods": {"on_each_member's_sign": {"agree": 3, "disagree": 0}, "on_each_pair's_order": {"agree": 3, "disagree": 0}}, "PBEsol against r²SCAN": {"on_each_member's_sign": {"agree": 3, "disagree": 0}, "on_each_pair's_order": {"agree": 3, "disagree": 0}, "mean_difference": -0.267, "mean_absolute_difference_as_percent_of_the_mean_size": 2.0, "mean_absolute_difference_in_changes_between_members_as_percent_of_their_mean_size": 15.9}, "RPBE against r²SCAN": {"on_each_member's_sign": {"agree": 3, "disagree": 0}, "on_each_pair's_order": {"agree": 3, "disagree": 0}, "mean_difference": 0.1, "mean_absolute_difference_as_percent_of_the_mean_size": 2.3, "mean_absolute_difference_in_changes_between_members_as_percent_of_their_mean_size": 13.6}, "r²SCAN with spin–orbit coupling against r²SCAN": {"on_each_member's_sign": {"agree": 3, "disagree": 0}, "on_each_pair's_order": {"agree": 3, "disagree": 0}, "mean_difference": 0.467, "mean_absolute_difference_as_percent_of_the_mean_size": 3.6, "mean_absolute_difference_in_changes_between_members_as_percent_of_their_mean_size": 20.5}, "LAK against r²SCAN": {"on_each_member's_sign": {"agree": 3, "disagree": 0}, "on_each_pair's_order": {"agree": 3, "disagree": 0}, "mean_difference": 0.3, "mean_absolute_difference_as_percent_of_the_mean_size": 2.3, "mean_absolute_difference_in_changes_between_members_as_percent_of_their_mean_size": 20.5}, "TASK against r²SCAN": {"on_each_member's_sign": {"agree": 3, "disagree": 0}, "on_each_pair's_order": {"agree": 3, "disagree": 0}, "mean_difference": -0.233, "mean_absolute_difference_as_percent_of_the_mean_size": 1.8, "mean_absolute_difference_in_changes_between_members_as_percent_of_their_mean_size": 11.4}, "HSE06 against r²SCAN": {"on_each_member's_sign": {"agree": 3, "disagree": 0}, "on_each_pair's_order": {"agree": 3, "disagree": 0}, "mean_difference": 0.767, "mean_absolute_difference_as_percent_of_the_mean_size": 10.9, "mean_absolute_difference_in_changes_between_members_as_percent_of_their_mean_size": 95.5}}}, {"quantity": "the bulk's mean phonon-limited resistivity at 295 K, in µΩ cm", "methods_and_checks": ["Plane-wave PAW DFT, on perfect crystals, each at its functional's own 0 K lattice. The linearised Boltzmann equation was solved with harmonic phonons and their couplings from density-functional perturbation theory. It leaves out thermal expansion, anharmonicity, defects, and scattering by other electrons or by spins. A mean resistivity is that of the mean conductivity. A mean free path is the Fermi surface's ρλ over the resistivity, unless it's weighted by the current. This method missed its lab check. At room temperature the main method differed from the measured phonon-limited resistivities of 10 compounds by a factor of 1.6 on average (7 too low). Studies of one compound can differ by 70%. It differed from 16 less certain values, most of which include defects' resistance, by a factor of 1.9 on average (15 too low)."], "members": [{"member": "LuRu3B2 (space group P6/mmm)", "note": "In r²SCAN, PBEsol, RPBE and r²SCAN with spin–orbit coupling the program warned that its phonons hadn't converged with their meshes. Its lattice has imaginary harmonic phonons at 295 K in r²SCAN, PBEsol, RPBE and r²SCAN with spin–orbit coupling, of up to 4.4i meV. Whether the real crystal keeps this structure wasn't calculated."}, {"member": "LuRh3B2 (space group P6/mmm)", "r²SCAN": 35.0, "PBEsol": 29.9, "RPBE": 36.6, "r²SCAN with spin–orbit coupling": 35.1}, {"member": "LuIr3B2 (space group P6/mmm)", "note": "In r²SCAN, PBEsol and RPBE the program warned that its phonons hadn't converged with their meshes. Its lattice has imaginary harmonic phonons at 295 K in r²SCAN, PBEsol and r²SCAN with spin–orbit coupling, of up to 2.6i meV. Whether the real crystal keeps this structure wasn't calculated.", "RPBE": 57.4}]}, {"quantity": "the mean resistivity of a 10 nm square line with diffuse walls at 295 K, in µΩ cm", "methods_and_checks": ["Plane-wave PAW DFT, on perfect crystals, each at its functional's own 0 K lattice. Each film or square line is a flawless single crystal at 295 K, with the bulk's bands, and with walls that are assumed to scatter every electron diffusely. Grain boundaries, liners, surface states and confinement are left out, so the narrowest widths only show that model's limit. It's solved in the relaxation-time approximation, in which each state takes the transport time of the nearest patch of the Fermi surface in the bulk's full Boltzmann solution for scattering by phonons. A mean is over 192 evenly spread orientations, as for long grains in series. This model passed its lab check on elemental metals' films. With diffuse faces the main method differed from 16 measured rises in resistivity of thin single-crystal films, of 6 elemental metals and nearly all from one laboratory, by 39% on average (12 too low), where our limit for passing is 50%, and gave about half of the one magnet's. It differed from 12 less certain values by a factor of 1.5 on average. An earlier study of this model missed a stricter limit on more films. Lines are unchecked. No compound has a firm check."], "members": [{"member": "LuRh3B2 (space group P6/mmm)", "r²SCAN": 93.4, "PBEsol": 88.2, "RPBE": 98.8, "r²SCAN with spin–orbit coupling": 96.1}, {"member": "LuIr3B2 (space group P6/mmm)", "note": "In r²SCAN, PBEsol and RPBE the program warned that its phonons hadn't converged with their meshes. Its lattice has imaginary harmonic phonons at 295 K in r²SCAN, PBEsol and r²SCAN with spin–orbit coupling, of up to 2.6i meV. Whether the real crystal keeps this structure wasn't calculated.", "RPBE": 112.0}]}]}